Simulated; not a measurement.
{"formula": "Ca2Ge3O8", "space_group": "C2/m", "property": "point defect", "of": {"defect": "Li on Ca's site"}, "method": {"name": "r²SCAN supercell at one k-point, searched from several starting structures in PBEsol, corrected for its size, and set against HSE06's band edges", "program": "VASP 6.6.1, with our DFT code for the band edges and the permittivity, and pydefect 0.10.1 for the correction", "known_error": "Twenty-four acceptors' levels were 0.26 eV from measured ones on average, and mostly too deep, and localised holes were up to 0.8 eV too deep; formation energies were 0.5 eV off for Schottky and Frenkel pairs, nearly all in halides, and a like calculation of neutral oxygen vacancies was 0.8 eV off."}, "notes": ["Charges from +3 to −1 were calculated, in a supercell of 78 atoms whose images lie 9.8 Å apart. There, at one mean-value k-point, away from Γ, VASP relaxed 15 defect structures with PBEsol, and then, with r²SCAN, the best at each charge that the defect held. A relaxation stops, often at its first step in the second functional, once it is predicted to gain under 4 meV more in the first or 8 meV in the second, and that gain is counted. One that runs out of steps may have up to 50 meV left. The size correction (after Kumagai and Oba) uses a static permittivity of 8.2 to 12.4 by axis.", "This Li has no valence electron left to give once the defect's charge is −1, so at +1 the further holes are on the host's atoms. Only the nearest neighbours are listed, so longer bonds may be left out. HSE06 often makes so wide a gap too narrow, by a few tenths of an eV or, in the widest, by over 2 eV, so levels may lie further from one edge or both than is given, and one just inside the true gap may be missed. The edges' error also passes into the formation energies of charged states, and of those with a shallow or localised carrier.", "The remaining notes are on the crystal's structure and ground state.", "The gap in r²SCAN is typically 20 to 30% too narrow, by our tests."], "caution": "Some of these results are doubtful; see the notes after them.", "values": {"host_band_gap_eV": 5.06, "stable_charges": [1, 0, -1], "further_charges_may_be_stable": true, "transition_levels": [{"charges": "+1/0", "above_valence_band_eV": null, "below_conduction_band_eV": null}, {"charges": "0/-1", "above_valence_band_eV": 1.58, "below_conduction_band_eV": 3.48, "kind": "hole localised at the defect"}], "formation_energy_with_fermi_level_at_valence_band_top_eV": {"+1": 1.68, "0": 1.74, "-1": 3.31}, "formation_energy_with_fermi_level_in_mid_gap_eV": 0.79, "growth_for_these_energies": {"favours_the_defect": "most", "chemical_potentials_from_elements_at_0_K_eV": {"Li": -3.03, "Ca": -5.98}, "in_equilibrium_with": ["the phases into which the crystal would decompose, in its place", "O₂ gas at 1000 K and 1 bar", "solid CaGe₂O₅ from the Materials Project", "solid CaGeO₃ from the Materials Project", "solid Li₂GeO₃ from the Materials Project"]}, "unpaired_electrons": {"+1": 0, "0": 1, "-1": 0}, "capture_of_a_carrier": {"charge_before": 0, "captures": "electron", "zero_phonon_line_eV": 3.48, "relaxation_energy_eV": 1.29, "mean_phonon_energy_meV": 65, "huang_rhys_factor": 19.9, "classical_barrier_to_nonradiative_capture_eV": 0.93, "emission_peak_if_radiative_eV": 2.19, "emission_width_at_300_K_eV": 0.74}}, "structure": {"cell": {"a": 11.143, "b": 5.88, "c": 4.92, "beta": 110.17}, "sites": [["Ca", "4i", 0.2771, 0, 0.8354], ["Ge", "2a", 0, 0, 0], ["Ge", "4h", 0, 0.2642, 0.5], ["O", "4i", 0.0972, 0, 0.4031], ["O", "4i", 0.3948, 0, 0.5387], ["O", "8j", 0.0983, 0.2205, 0.8899]], "relaxed_in": "r²SCAN", "starting_structure": "a calculated one from the Open Quantum Materials Database"}, "ground_state": {"method": "r²SCAN", "program": "our DFT code", "energy_above_hull_meV_per_atom": 18, "magnetic_order": "none"}, "notes_on_the_results": {"notes": ["Aligned by the mean electrostatic potential, HSE06's valence-band top lies 0.85 eV below r²SCAN's, and its conduction-band bottom 0.35 eV above r²SCAN's, whose gap is 3.87 eV with the supercell's settings. Unless it is said below, a deep level stays put while those edges move, so its depth changes by that edge's shift.", "The level (+1/0) isn't settled, since if the localised hole comes out too deep, it comes out too near the valence band. The crossing (+1/−1) doesn't depend on that, and lies 0.82 eV above the valence-band top. At the level (0/−1) the hole is localised on a pair of O that were 2.64 Å apart. Its energy is taken from the orbital that it empties, in the distorted cell with that orbital filled, since r²SCAN would spread it out, and moves with the valence-band top from r²SCAN to HSE06.", "At a charge of −1, it has 3 O at 1.97 to 2.00 Å, where Ca had 6 O at 2.27 to 2.47 Å (of which 3 O are now 2.77 to 2.97 Å away), and lies 0.5 Å off the site. At a charge of +1, it has 5 O at 2.02 to 2.47 Å, where Ca had 6 O at 2.27 to 2.47 Å (of which 1 O is now 2.87 Å away), and lies 0.3 Å off the site, and one O atom has moved 1.2 Å off its site, and two O have formed a bond of 1.53 Å. At a charge of 0 the defect has the localised hole. It is shared by two O, which close from 2.64 to 2.33 Å and hold 46% and 43% of its orbital.", "These energies put the crystal 18 meV per atom above its competing phases of other formulas, which is within the functional's error, so it is taken as level with them, which narrows the chemical potentials' range or fixes them.", "At a charge of 0 the defect can capture an electron from the conduction-band bottom, which frees 3.48 eV. The atoms then move, by 2.1 amu^½ Å in mass-weighted distance, and give 1.29 eV to phonons, so the emission peaks at 2.19 eV. Of that relaxation, 0.36 eV is the correction for the cell's size, mostly for the ions' polarisation beyond it. The motion and its forces are only those within the cell. By the forces that set off that motion, the phonons' mean energy is 65 meV, and so the Huang–Rhys factor is 20. That makes the band 0.68 eV wide at half its height in the cold, and 0.74 eV at 300 K. The two states' parabolas cross 0.93 eV up, which is the classical barrier to capture without light. Any error in HSE06's gap passes into these energies. Stiff modes rule the phonons' mean energy, so the Huang–Rhys factor is a lower bound. In our tests in GaN, this method's emission peaks were 0.15 to 0.9 eV too low.", "These further numbers aren't settled. A state at a charge of +2 isn't counted, since this method can't put a further, loosely held hole on the same footing as the trapped first one. If it is counted, then by r²SCAN's own states, at +2, +1, 0 and −1, without the trapped one, (+2/0) lies 0.57 eV above the valence-band top.", "By this method a hole also traps itself in the perfect crystal, by 0.81 eV, so no more than the rest of its depth binds it to the defect.", "These numbers aren't settled, and are only for information. Counted from the valence-band top, the runs put the level (+1/0) at 0.06 eV.", "O₂ is taken as no richer than at 1000 K and 1 bar, and all else is at 0 K. With the Fermi level less than 1.74 eV below the conduction-band bottom its energy is below zero, so it would form until it had pushed the Fermi level back."]}, "run_times": {"this_property": ["Our DFT code, r²SCAN single point (13 atoms, 60 k-points): 5 s on 4 vCPUs (Intel Xeon).", "Our DFT code, HSE06 single point with band energies (13 atoms, 32 k-points, bands at 4 k-points): 42 s on 16 vCPUs (AMD EPYC).", "Our DFT code, r²SCAN single point with band energies (13 atoms, 135 k-points, bands at 4 k-points): 11 s on 4 vCPUs (AMD EPYC).", "Our DFT code, r²SCAN DFPT Γ-point phonons, permittivity and Born charges with their ground state (13 atoms, 60 k-points, further k-points of its own for the field's response): 46 s on 4 vCPUs (Intel Xeon 6975P-C).", "pydefect, finite-size charge corrections, 21 runs: 2 to 3 s each on 4 vCPUs, summing to 54 s.", "Its runs, timed or not, include those on the perfect crystal, and any on an element, but not those behind its hull of competing phases."]}}